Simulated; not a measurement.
{"property": "core-level binding energies and their shifts (XPS)", "surface": "bare Mo(110)", "species": "TaCl5 (tantalum pentachloride), after a reaction on the surface. It is split into Cl3Ta (bonded to the surface's Mo) and 2 × Cl (bonded to the surface's Mo). Within the adsorbate 2 Ta–Cl bonds opened.", "structure_from": "r²SCAN+rVV10 in our DFT code relaxed it, after a search with a learned potential. That search was for the whole adsorbate and met this product on the way, so other products may lie lower, and the barrier to it wasn't calculated. In that functional it lies at -5.43 eV from the clean slab and the free adsorbate.", "series": ["Core levels of the products of the adsorption of compounds of Ta on bare Mo(110), changing the ligands", "Core levels of the products of the adsorption of the compounds MCl5 on bare Mo(110), changing the central atom M", "Core levels of the products of the adsorption of TaCl5 on the close-packed faces of bare metals, changing the metal", "Core levels of the products of the adsorption of TaCl5 on the metals, nitrides and oxides that meet in selective deposition, changing the surface"], "slab": "The slab was cut from the bulk crystal, with 4 atomic layers. The lowest 2 are held at the bulk's places. Here its cell has 64 Mo, Ta and 5 Cl in all, on 1.12 nm², which makes 0.89 of the added species per nm².", "definition": "A binding energy is the energy that takes one electron out of that atom's core shell, with the other electrons relaxed and the nuclei held, as in the main line of an X-ray photoelectron spectrum (XPS). It counts from the Fermi level. For a shift from a gas, the clean face's work function is added. A shift is this line less the other, so that a positive one is a higher binding energy. Its initial-state part is the change in the depth of the shell's Kohn–Sham level without a hole, and its final-state part is the rest, which is negative where the hole is better screened. Satellites, multiplets and vibrations are left out.", "method": "Plane-wave PAW DFT in VASP 6.6.1, in r²SCAN, RPBE and PBEsol, all on that one structure, with a cutoff of 450 eV, real-space projectors, Gaussian smearing of 0.15 eV, a Γ-centred 3×3 mesh, and the Coulomb kernel cut off across the vacuum. The PAW files are Mo_sv, Ta_pv and Cl_GW. Each energy is the difference of two self-consistent total energies, with and without the hole (ΔSCF). The hole is spherical and has no spin, and the rest of the core is frozen. The runs have no spin. The electron goes to the Fermi level. Our own classical correction, for a charge and its mirror image with the calculated dipole, takes out the repulsion of the hole's periodic images. Charges are Bader's, from critic2, and count the hole's own. They're only a rough guide to a shift, since a hole makes its atom's basin swell, and the border between two atoms of one element moves easily. So a species' gain of Bader electrons overstates what the hole draws from the slab, most of all where its atom is bonded to the surface. A bond here is a distance within about 0.4 Å of the sum of two covalent radii.", "scale": "The calculation gives only differences, so each functional is made to match one measured line of each element, which no shift depends on: Ta 4f7/2 at 21.6 eV from the Fermi level in tantalum (as given by the X-Ray Data Booklet); Cl 2p3/2 at 207.39 eV in HCl gas (as given by Beach, 1985); Mo 3d5/2 at 227.9 eV from the Fermi level in molybdenum (as given by the X-Ray Data Booklet).", "known_errors": "Our lab check was on faces of metals, clean and with atoms or small molecules. r²SCAN missed 19 measured shifts of the substrate's own top atoms by 0.07 eV on average, or 20% of their mean size (RPBE by 0.06 eV and PBEsol by 0.06 eV), and by 0.1 at most, and had the right sign in 15 of the 15 of 0.2 eV or more. It missed 34 binding energies by 0.20 eV on average, or 0.05% (RPBE by 0.26 eV and PBEsol by 0.27 eV), and by 0.7 at most. In a change of those from one species or surface to another it missed by 0.29 eV, or 23% of the changes' mean size. That met our own marks. It had no case like this one, with such a species on this sort of substrate, so these values' errors may be larger. A transition metal's own line in a compound is less sure: r²SCAN missed 6 measured shifts of Ti, Cr, Fe and Co between gases by 0.45 eV on average, or 18% (HSE06 by 0.30 eV). The scale of Ta is set in a metallic crystal, and carries over to other materials less well. On such scales r²SCAN's binding energies of gases were off from measurements by -0.1 to +0.1 eV for Sn, -1.2 to -0.3 eV for Ti, -1.1 to -0.3 eV for Cr, +0.3 to +0.4 eV for Fe and +0.2 to +0.9 eV for Co (at most 0.3%), and no other element was tested. A distance between such a line and another element's has that error too, and shifts between like compounds should be surer. On the molecules by which we chose the PAW files, r²SCAN's shifts differed on average from those of all-electron PySCF, whose whole core relaxes, by 0.19 eV for Ta (6%; 3 molecules; 0.07 eV in the final-state part alone), 0.09 eV for Cl (3%; 7 molecules; 0.03 eV in the final-state part alone) and 0.17 eV for Mo (3%; 4 molecules; 0.04 eV in the final-state part alone). In tests on Al, Cu or Ru, a line moved by 0.02 eV on average and 0.07 at most with the holes twice as far apart, at the same coverage (6 holes, in PBEsol); by 0.01 eV on average and 0.02 at most with a finer k-mesh (6 holes, in PBEsol); by 0.04 eV on average and 0.14 at most with a cutoff of 600 eV and exact projectors (6 holes, in r²SCAN). At the top of a tall species the holes' distance moved one by 0.11 eV. No thicker slab of a metal was tested. No shift of a surface species from a free molecule was checked against measurements, and such a one also has the error of the face's vacuum level. The lines are for this coverage, and include the field of the species in the other cells. In three PBEsol tests outside metals, a quarter of the coverage moved a line by 0.14 to 0.37 eV, or 14 to 27% of the species' change to the vacuum level. A line also depends on its structure: bonds 0.02 Å shorter moved one molecule's Hf 4f by 0.22 eV.", "substrate": {"about": "Its own lines are of a hole in a supercell of 64 atoms of the bulk crystal, at the slab's calculated lattice. The scales' crystals have lattices of their own, so even a pure metal's line can differ a little from the one that sets its scale.", "binding_energy_eV": {"Mo 3d5/2": {"r²SCAN": 227.9, "RPBE": 227.9, "PBEsol": 227.9}}, "clean_face's_work_function_eV": {"r²SCAN": 4.63, "RPBE": 4.45, "PBEsol": 4.74}, "work_function_with_the_species_in_r²SCAN_eV": 4.64}, "lines": [{"line": "Ta 4f7/2", "atom": "Ta1", "which_is": "Ta in Cl3Ta, bonded to 3 Cl, and to 4 Mo of the surface", "atoms_like_it_with_itself": 1, "bond_lengths_ang": {"Cl": [2.32, 2.37, 2.47], "surface Mo": [2.68, 2.69, 3.0, 3.04]}, "height_over_the_clean_face's_outermost_heavy_atom_ang": 2.2, "binding_energy_eV": {"r²SCAN": 23.61, "RPBE": 23.45, "PBEsol": 23.41}, "shifts": [{"from": "free TaCl5's Ta bonded to 5 Cl", "eV": {"r²SCAN": -5.61, "RPBE": -5.41, "PBEsol": -5.1}, "initial-state_part_in_r²SCAN_eV": -2.35, "final-state_part_in_r²SCAN_eV": -3.26}], "in_r²SCAN": {"bader_charge_without_and_with_the_hole_e": [1.39, 0.86], "species'_gain_of_bader_electrons_with_the_hole": 1.36, "correction_for_the_hole's_images_already_included_eV": 0.0}}, {"line": "Cl 2p3/2", "atom": "Cl2", "which_is": "Cl, bonded to 3 Mo of the surface", "atoms_like_it_with_itself": 2, "bond_lengths_ang": {"surface Mo": [2.52, 2.53, 2.55]}, "height_over_the_clean_face's_outermost_heavy_atom_ang": 1.9, "binding_energy_eV": {"r²SCAN": 199.43, "RPBE": 199.46, "PBEsol": 199.51}, "shifts": [{"from": "free TaCl5's Cl bonded to Ta (the mean of 5 such atoms, at 205.97 eV in r²SCAN, which lie from 205.54 to 206.26)", "eV": {"r²SCAN": -1.9, "RPBE": -1.95, "PBEsol": -1.72}, "initial-state_part_in_r²SCAN_eV": 0.72, "final-state_part_in_r²SCAN_eV": -2.62}], "in_r²SCAN": {"bader_charge_without_and_with_the_hole_e": [-0.64, -0.12], "species'_gain_of_bader_electrons_with_the_hole": 0.56, "correction_for_the_hole's_images_already_included_eV": 0.0}}, {"line": "Cl 2p3/2", "atom": "Cl3", "which_is": "Cl in Cl3Ta, bonded to Ta, and to 2 Mo of the surface", "atoms_like_it_with_itself": 1, "bond_lengths_ang": {"Ta": [2.47], "surface Mo": [2.62, 2.68]}, "height_over_the_clean_face's_outermost_heavy_atom_ang": 2.3, "binding_energy_eV": {"r²SCAN": 199.5, "RPBE": 199.51, "PBEsol": 199.54}, "shifts": [{"from": "free TaCl5's Cl bonded to Ta (the mean of 5 such atoms, at 205.97 eV in r²SCAN, which lie from 205.54 to 206.26)", "eV": {"r²SCAN": -1.83, "RPBE": -1.9, "PBEsol": -1.69}, "initial-state_part_in_r²SCAN_eV": 0.77, "final-state_part_in_r²SCAN_eV": -2.6}], "in_r²SCAN": {"bader_charge_without_and_with_the_hole_e": [-0.64, -0.11], "species'_gain_of_bader_electrons_with_the_hole": 0.67, "correction_for_the_hole's_images_already_included_eV": 0.0}}, {"line": "Cl 2p3/2", "atom": "Cl4", "which_is": "Cl in Cl3Ta, bonded to Ta, and to Mo of the surface", "atoms_like_it_with_itself": 1, "bond_lengths_ang": {"Ta": [2.37], "surface Mo": [2.56]}, "height_over_the_clean_face's_outermost_heavy_atom_ang": 2.7, "binding_energy_eV": {"r²SCAN": 199.35, "RPBE": 199.36, "PBEsol": 199.38}, "shifts": [{"from": "free TaCl5's Cl bonded to Ta (the mean of 5 such atoms, at 205.97 eV in r²SCAN, which lie from 205.54 to 206.26)", "eV": {"r²SCAN": -1.98, "RPBE": -2.05, "PBEsol": -1.85}, "initial-state_part_in_r²SCAN_eV": 0.41, "final-state_part_in_r²SCAN_eV": -2.39}], "in_r²SCAN": {"bader_charge_without_and_with_the_hole_e": [-0.61, -0.07], "species'_gain_of_bader_electrons_with_the_hole": 0.73, "correction_for_the_hole's_images_already_included_eV": -0.01}}, {"line": "Cl 2p3/2", "atom": "Cl5", "which_is": "Cl in Cl3Ta, bonded to Ta", "atoms_like_it_with_itself": 1, "bond_lengths_ang": {"Ta": [2.32]}, "height_over_the_clean_face's_outermost_heavy_atom_ang": 4.0, "doubt": "The hole draws much of an electron from the slab, although it lies over 4 Å above the surface. That state may be weak in a spectrum, whose main line would then lie higher.", "binding_energy_eV": {"r²SCAN": 198.66, "RPBE": 198.68, "PBEsol": 198.67}, "shifts": [{"from": "free TaCl5's Cl bonded to Ta (the mean of 5 such atoms, at 205.97 eV in r²SCAN, which lie from 205.54 to 206.26)", "eV": {"r²SCAN": -2.68, "RPBE": -2.74, "PBEsol": -2.56}, "initial-state_part_in_r²SCAN_eV": -0.62, "final-state_part_in_r²SCAN_eV": -2.06}], "in_r²SCAN": {"bader_charge_without_and_with_the_hole_e": [-0.58, 0.01], "species'_gain_of_bader_electrons_with_the_hole": 0.87, "correction_for_the_hole's_images_already_included_eV": -0.06}}, {"line": "Mo 3d5/2", "atom": "Mo6", "which_is": "surface Mo bonded to 10 Mo, and to Cl and Ta of the species", "atoms_like_it_with_itself": 4, "bond_lengths_ang": {"Mo": "2.57 to 3.22", "species Cl": [2.59], "species Ta": [2.69]}, "height_over_the_clean_face's_outermost_heavy_atom_ang": 0.1, "binding_energy_eV": {"r²SCAN": 227.77, "RPBE": 227.76, "PBEsol": 227.76}, "shifts": [{"from": "the substrate's own line", "eV": {"r²SCAN": -0.12, "RPBE": -0.14, "PBEsol": -0.14}, "initial-state_part_in_r²SCAN_eV": -0.08, "final-state_part_in_r²SCAN_eV": -0.04}], "in_r²SCAN": {"bader_charge_without_and_with_the_hole_e": [0.09, -0.36], "range_of_the_like_atoms'_initial-state_shifts_from_this_one_eV": [-0.11, 0.17], "correction_for_the_hole's_images_already_included_eV": 0.0}}, {"line": "Mo 3d5/2", "atom": "Mo7", "which_is": "surface Mo bonded to 10 Mo, and to Cl of the species", "atoms_like_it_with_itself": 5, "bond_lengths_ang": {"Mo": "2.66 to 3.14", "species Cl": [2.53]}, "height_over_the_clean_face's_outermost_heavy_atom_ang": 0.0, "binding_energy_eV": {"r²SCAN": 227.75, "RPBE": 227.73, "PBEsol": 227.73}, "shifts": [{"from": "the substrate's own line", "eV": {"r²SCAN": -0.15, "RPBE": -0.17, "PBEsol": -0.16}, "initial-state_part_in_r²SCAN_eV": 0.0, "final-state_part_in_r²SCAN_eV": -0.15}], "in_r²SCAN": {"bader_charge_without_and_with_the_hole_e": [0.11, -0.32], "range_of_the_like_atoms'_initial-state_shifts_from_this_one_eV": [-0.05, 0.01], "correction_for_the_hole's_images_already_included_eV": 0.0}}], "agreement_of_the_functionals": {"shifts_whose_sign_they_agree_on": 7, "shifts_whose_sign_they_disagree_on": 0, "their_mean_span": "0.20 eV, or 10% of the shifts' mean size"}, "clean_face's_top_atoms'_binding_energies_in_r²SCAN_eV": ["Mo bonded to 10 Mo, 0.0 Å deep: 227.71", "Mo bonded to 14 Mo, 2.1 Å deep: 228.03"], "structure": {"about": "In Å, with z along the outward normal. The atoms with lines are numbered, and the rest of the species and the slab's nearest atoms follow.", "cell_ang": [[10.891, 0.0, 0.0], [-3.63, 10.268, 0.0], [0.0, 0.0, 21.0]], "atoms": ["Ta1 0.00 0.00 0.00", "Cl2 -3.07 2.30 -0.29", "Cl3 -2.14 -1.24 0.10", "Cl4 2.01 -1.17 0.48", "Cl5 -0.40 1.39 1.81", "Mo6 0.96 1.37 -2.10", "Mo7 -2.65 3.94 -2.16", "Cl 2.56 2.28 -0.27", "Mo 3.82 1.32 -2.19", "Mo -4.46 1.38 -2.18", "Mo 2.76 3.93 -2.18", "Mo -1.60 1.35 -2.15", "Mo 1.87 -1.21 -2.07", "Mo -0.86 -1.28 -2.19", "Mo -3.53 6.45 -2.21", "Mo 0.02 3.99 -2.22", "Mo -3.58 -1.17 -2.16", "Mo -3.54 2.64 -4.34", "Mo -1.73 5.23 -4.37", "Mo 0.09 0.07 -4.36", "Mo -5.40 3.98 -2.22", "Mo 1.92 2.67 -4.35", "Mo -4.44 5.20 -4.34", "Mo -0.83 2.65 -4.32", "Mo -0.84 6.49 -2.22", "Mo 2.79 0.09 -4.32", "Mo -6.28 6.46 -2.26"]}, "run_times": ["the ground state of a slab in VASP, in PBEsol and then RPBE and then r²SCAN (70 atoms): 3,520 s on 16 vCPUs (AMD EPYC).", "a core hole of a slab in VASP, in PBEsol and then RPBE and then r²SCAN, 7 runs (70 atoms): 2,690 to 3,855 s each on 16 vCPUs (AMD EPYC, Intel Xeon)."]}